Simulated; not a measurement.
{"formula": "C12H9NO3", "space_group": "P-1", "property": "effective masses", "method": {"name": "r²SCAN+rVV10 without spin–orbit coupling or phonons, as the bare bands' conductivity masses, averaged over each edge's carriers at 300 K", "program": "The DFT code and BoltzTraP2 26.3.1", "known_error": "We have no test on crystals of molecules or on bands as narrow as its electrons', whose masses depend strongly on the functional, and whose real carriers often hop as small polarons."}, "notes": ["A carrier's mass is the harmonic mean over directions.", "The distance to the next band is the least at one k-point, among the states within 0.1 eV of the edge.", "A density-of-states mass gives the effective density of states at 300 K, and can lie under the conductivity mass where a band isn't parabolic.", "Values are capped at 50 mₑ. A heavier mass is only rough, and the interpolation's noise can make it far too light.", "Coordinates of k are in the reciprocal axes of the conventional cell."], "caution": "The crystal's structure or ground state is in some doubt; see the notes after the results.", "structure": {"cell": {"a": 4.787, "b": 9.549, "c": 11.061, "alpha": 87.31, "beta": 77.94, "gamma": 81.27}, "sites": [["C", "2i", 0.02, 0.1996, 0.1849], ["C", "2i", 0.031, 1.0106, 0.6854], ["C", "2i", 0.0744, 0.1196, 0.2892], ["C", "2i", 0.1462, 0.8504, 0.8872], ["C", "2i", 0.195, 0.0576, 0.7607], ["C", "2i", 0.2297, 0.173, 0.3675], ["C", "2i", 0.2578, 0.9772, 0.862], ["C", "2i", 0.2664, 0.5927, 0.3357], ["C", "2i", 0.3569, 0.2242, 0.435], ["C", "2i", 0.3855, 0.6611, 0.4226], ["C", "2i", 0.4924, 0.2833, 0.5106], ["C", "2i", 0.5071, 0.5179, 0.2344], ["H", "2i", -0.0146, 0.0733, 0.6057], ["H", "2i", 0.1069, 0.298, 0.1624], ["H", "2i", 0.126, 0.6711, 0.2914], ["H", "2i", 0.1333, 0.5146, 0.3829], ["H", "2i", 0.2795, 0.1569, 0.7394], ["H", "2i", 0.2907, 0.5247, 0.103], ["H", "2i", 0.3878, 0.0125, 0.9202], ["H", "2i", 0.3597, 0.5647, 0.7227], ["H", "2i", 0.3564, 0.4052, 0.812], ["O", "2i", 0.0665, 0.6669, 0.027], ["O", "2i", 0.3905, 0.4513, 0.1492], ["O", "2i", 0.3877, 0.7959, 0.0473], ["N", "2i", 0.2052, 0.7656, 0.9942]], "relaxed_in": "r²SCAN+rVV10", "starting_structure": "a measured one from the Crystallography Open Database"}, "values": {"electron_mass_mₑ": 21, "electron_masses_by_direction_mₑ": {"along a": 7.3, "at 16° from the normal to the ac plane": "over 50", "at 15° from the normal to the ab plane": "over 50"}, "electron_density_of_states_mass_mₑ": 12, "effective_density_of_conduction_states_at_300_K_per_cm3": 1e+21, "conduction_bottom_at": "zone-boundary point k = (0.5, 0.5, 0)", "distance_to_the_next_conduction_band_eV": 0.11, "hole_mass_mₑ": 2.3, "hole_masses_by_direction_mₑ": {"at 4° from a": 0.88, "at 8° from [1−1−1]": 6.6, "at 16° from [01−1]": "over 50"}, "hole_density_of_states_mass_mₑ": 4.1, "effective_density_of_valence_states_at_300_K_per_cm3": 2.1e+20, "valence_top_at": "zone-boundary point k = (0.5, 0.5, 0.5)", "distance_to_the_next_valence_band_eV": 0.02}, "ground_state": {"method": "r²SCAN+rVV10", "program": "dft", "energy_above_hull_meV_per_atom": 474, "magnetic_order": "none"}, "notes_on_the_results": {"notes": ["The conduction band comes within 0.02 eV of its bottom at the zone-boundary point k = (0.5, 0.5, 0.5) too.", "Electrons, whose edge lies at the zone-boundary point k = (0.5, 0.5, 0): 7.26 mₑ along a, 350 at 16° from the normal to the ac plane and 500 at 15° from the normal to the ab plane, with a harmonic mean of 21.0. Their band comes within 0.02 eV of that edge at the zone-boundary point k = (0.5, 0.5, 0.5), where the gap counts as direct. Their density-of-states mass, with all bands and valleys, is 11.9 mₑ. At the edge's own wavevector, the next band lies 0.13 eV higher. Among the states within 0.1 eV of the edge, that vertical distance falls to about 0.11 eV.", "Holes, whose edge lies at the zone-boundary point k = (0.5, 0.5, 0.5): 0.88 mₑ at 4° from a, 6.62 at 8° from [1−1−1] and 96 at 16° from [01−1], with a harmonic mean of 2.32. Their density-of-states mass, with all bands and valleys, is 4.08 mₑ. At the edge's own wavevector, the next band lies 0.10 eV lower. Among the states within 0.1 eV of the edge, that vertical distance falls to about 0.02 eV.", "The remaining notes are on the crystal's structure and ground state.", "Its volume ends 9% smaller than in the measured structure from which it began. The calculation leaves out thermal and zero-point expansion.", "In our tests on crystals of molecules, so narrow a gap in r²SCAN+rVV10 was typically 25 to 40% narrower than HSE06's, which may itself be too narrow."]}, "run_times": {"this_property": ["r²SCAN+rVV10 single point with band energies, 5 runs (50 atoms, 20 k-points): from 11 s (bands at 55 k-points) to 65 s (bands at 320 k-points) on 16 vCPUs, summing to 2.5 min.", "BoltzTraP2, band interpolation and Boltzmann transport (50 atoms, 4 bands, 455 irreducible k-points): 4 s on 4 vCPUs (Intel Xeon).", "Together these used 40 vCPU-minutes."]}}